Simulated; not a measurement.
{"formula": "Ce2NiIr", "space_group": "P2_1/m", "property": "magnetic ground state among collinear orders", "method": {"name": "r²SCAN", "program": "dft", "known_error": "On compounds of Ce, Yb and the actinides in our tests, it told rightly whether a magnet has a net moment or is an antiferromagnet in 29 of 41, and gave moments to 30 of 43 that have no magnetic order. Its competing phases and elements may have used any of our builds. Put on one zero, their energies agreed within 0.13 meV per atom in nine of ten, but about one magnetic run in fifty ended in another state."}, "notes": ["The moments are spins alone, and a site's is that within a sphere whose radius is about 0.4 of its atom's shortest bond.", "A label such as Ce1 counts that element's sites, in the structure's order.", "The values with spin–orbit coupling rest on a further run, with no atom moved and the spins started along c. All the others leave it out.", "The polarisation is averaged over about 0.1 eV.", "r²SCAN leaves the 4f electron of trivalent Ce at the Fermi level, which can make an insulator a metal. A partly filled 4f shell has several states in r²SCAN, and a calculation can end in one that is up to 0.1 eV per atom above the lowest.", "The moment on Ce is the spin alone, without the orbital moment, which opposes the spin and is usually larger."], "caution": "Some of these results are doubtful; see the notes after them.", "structure": {"cell": {"a": 5.879, "b": 4.094, "c": 7.411, "beta": 108.26}, "sites": [["Ce", "2e", 0.2295, 0.25, 0.4319], ["Ce", "2e", 0.2298, 0.25, 0.9355], ["Ni", "2e", 0.6752, 0.25, 0.7962], ["Ir", "2e", 0.6819, 0.25, 0.2921]], "relaxed_in": "r²SCAN", "starting_structure": "a calculated one from the Alexandria database"}, "values": {"magnetic_order": "ferromagnetic", "kind_of_order_is_decided_in_this_method": false, "net_moment_μB_per_formula_unit": 0.8, "magnetisation_T": 0.11, "site_moments_μB": {"Ce1": 0.38, "Ce2": 0.36, "Ni": -0.08, "Ir": -0.06}, "spin_polarisation_at_fermi_level_percent": 43, "with_spin_orbit": {"sizes_of_spin_moments_μB": {"Ce": 0.23}, "net_spin_moment_μB_per_formula_unit": 0.48}, "without_it_on_the_same_k_points": {"sizes_of_spin_moments_μB": {"Ce": 0.32}, "net_spin_moment_μB_per_formula_unit": 0.66}, "list_of_orders": [{"order": "parallel spins", "energy_meV_per_magnetic_atom": 0}, {"order": "spins opposed in none of the Ce2–Ce2 pairs at 3.65 Å, half of the Ce1–Ce2 pairs at 3.68 Å, none of the Ce2–Ce2 pairs at 3.74 Å, all of the Ce1–Ce1 pairs at 6.45 Å and none of the Ce2–Ce2 pairs at 6.50 Å", "energy_meV_per_magnetic_atom": 0.3}, {"order": "spins opposed in all of the Ce1–Ce1 pairs at 6.45 Å (0.4 μB on only half of the Ce)", "energy_meV_per_magnetic_atom": 1.2}, {"order": "spins opposed in all of the Ce2–Ce2 pairs at 3.65 Å, none of the Ce1–Ce2 pairs at 3.68 Å, none of the Ce2–Ce2 pairs at 3.74 Å, none of the Ce1–Ce1 pairs at 6.45 Å and all of the Ce2–Ce2 pairs at 6.50 Å", "energy_meV_per_magnetic_atom": 1.3}]}, "ground_state": {"method": "r²SCAN", "program": "dft", "energy_above_hull_meV_per_atom": 46}, "notes_on_the_results": {"notes": ["By their coarse meshes of k-points, the list's energies can be several meV off.", "The magnetic order is undecided, since the lowest states are too close to rank with confidence. One of them has opposed spins and no net moment, and the values are for another. DFT often gives a metal weak moments that the real one lacks, so this one's may not be real.", "This is the lowest state found from 27 collinear starts. The list's distances and energies, per Ce, are from rougher runs with fewer k-points, on the structure relaxed from parallel spins. The list leaves out further states, from +2.2 up."]}}